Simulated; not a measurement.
{"formula": "C", "crystal": "diamond", "space_group": "Fd-3m", "property": "how much a point defect lowers the lattice thermal conductivity", "of": {"defect": "N between the atoms", "charge": 1, "unpaired_electrons": 0, "masses_amu": {"N": 14.0}, "1e20_per_cm3_as_percent_of_the_atoms": 0.056}, "series": ["Defects between the atoms in diamond, at a charge of +1, as scatterers of heat", "N between the atoms in diamond, at each charge, as a scatterer of heat", "N between the atoms in different crystals, at a charge of +1, as a scatterer of heat"], "method": {"programs": "VASP 6.6.1 for the forces, phono3py 4.13 for three-phonon scattering and the Boltzmann equation, FourPhonon 1.3 for four-phonon scattering, and our own scripts for the sum over the three lowest branches, isotope scattering (by Tamura's formula), relaxations, force constants and T-matrix", "steps": ["The defect's spin and starting structure were taken from a separate search of ours in VASP, among several structures. By that search's energies in r²SCAN, set against HSE06's band edges, this is its stable charge for Fermi levels from 0 to 0.76 eV above the valence-band top, in a gap of 5.3 eV.", "It was relaxed in r²SCAN in supercells of 64 and 216 sites, and from r²SCAN's structure in HSE06 and in PBEsol in 64, each at that method's own lattice constants, in a uniform background charge. Since one k-point can distort a defect in the small supercell, r²SCAN relaxed it there with 4 symmetric ones, and the force that one alone then leaves was taken out of the other two methods' relaxations. Its distances and stretching constants are given for the large supercell in r²SCAN, and for the small one in the other two.", "In each of those, force constants were calculated for the guest and its first neighbours, and for any far-moved or spin-bearing atoms and their neighbours, by moves of ±0.02 Å, with symmetry used for equivalent atoms. In r²SCAN's small supercell that was done for the nearest 16 atoms, out to about the second neighbours, and every method takes the outer ones' part from there. HSE06 and PBEsol take the change from the small supercell to the large one from r²SCAN. Further out, to about 7 Å, the change in the force constants comes from the defect's strain and the pure crystal's third-order constants.", "Each phonon's rate of scattering is the T-matrix's, which holds to all orders for one defect in an endless crystal (after Mingo and others, 2010). It's averaged over the defect's orientations, multiplied by the concentration, and added to the phonon's other rates. A rate that is given for a frequency is a weighted mean over the phonons within about 12% of it, each scaled to it as the fourth power (or within about 20% and as the square, for the pure crystal's). So near a sharp resonance it can be far from the rate at that very frequency. Mass and bonds interfere, so their separate parts don't add up to the whole. A resonance here is a frequency at which one scattering channel's phase shift rises through an odd multiple of π/2, where that channel scatters as strongly as it can. It may be sharp or very broad, and is counted only if the shift goes on by at least 0.1π before it falls back. The shifts are found with the crystal's spectrum smoothed over about 0.2% of its highest frequency, so a resonance that needs a sharper feature of that spectrum, such as a flat band's edge, isn't counted. In 200 tests on coarser grids of frequencies and wavevectors, 96% gave the same result within 3%. In the others the lowest resonance moved by up to 60%, or was found on only one grid.", "The pure crystal was relaxed in each method, at 0 K and with no thermal expansion. HSE06's was relaxed in r²SCAN with the hybrid's change in the forces and stress added, as found in a supercell of 64 atoms.", "Its harmonic force constants come from moving each atom by ±0.02 Å, in r²SCAN in a supercell of 216 atoms. HSE06's and PBEsol's are those, plus the method's own difference from r²SCAN in 64 atoms. Each supercell has one k-point, away from Γ, and a cutoff of 420 eV.", "Its third- and fourth-order constants were fitted to the forces in small, randomly shaken supercells, in r²SCAN and in PBEsol. HSE06 has no fit of its own. It takes r²SCAN's, with the third order multiplied by 1.06, the ratio of the two methods' cubic forces in one shaken supercell.", "The conductivity is the lattice's alone, with three-phonon, four-phonon and natural isotope scattering, and is a mean over directions unless one is named. Relaxation times were summed over a mesh of 29,791 wavevectors, except in the three lowest branches, which our own script summed over 6,000 distinct ones that crowd towards Γ. There the three- and four-phonon rates are interpolated, with the three-phonon ones near Γ calculated on meshes two and four times as fine. For longer waves than were calculated, both are taken to fall as the square of the frequency. What the full solution of the Boltzmann equation adds to the relaxation times' result was taken from a mesh of 9,261 wavevectors, and the tunnelling between branches was added."], "known_error": "This method missed our pass mark against measurements at 300 K. For 11 impurities that give few free carriers, r²SCAN's added thermal resistivity is typically off by a factor of 1.6, either way, where the mark was 1.5. The worst three are off by 2.5 to 3, and the conductivity itself typically by 22%. Of 21 pairs of their samples that differ clearly, 15 are in the right order. A twelfth impurity gave no result. No interstitial is in that check. It's much worse for dopants that give free carriers. For five in Si, 3C-SiC and GaN, the measured added resistivity is typically four times r²SCAN's, and can be far more, probably because the carriers' own scattering is left out. So these values aren't those of a crystal with that many free carriers. The change in the force constants is cut off beyond the nearest atoms, in every method alike. Against r²SCAN's own forces for a frozen sound wave, on ten dopants, that put the bonds' part of the scattering off by about 10% in the middle of the acoustic band, and by a typical factor of 1.5 (2.7 at worst) at the lowest frequencies tested, either way. Against published calculations of 12 defects, r²SCAN's added resistivity is within 40% for nine. For three shallow dopants it's about two to four times smaller than theirs, which we haven't explained."}, "results": {"r²SCAN": {"mean_conductivity_at_300_K_without_free_carriers_W_per_m_K": {"pure": 2250, "1e17 per cm³": 2220, "1e18 per cm³": 2030, "1e19 per cm³": 1300, "1e20 per cm³": 455, "1e21 per cm³": 132}, "defects_per_cm3_that_lower_it_by": {"a tenth": 1e+18, "half": 1.5e+19}, "with_1e20_defects_per_cm3": {"fall_at_300_K_percent": 80, "added_thermal_resistivity_at_300_K_m_K_per_kW": 1.8, "conductivity_at_300_K_with_part_of_the_scattering_W_per_m_K": {"the change of the bonds alone, as if the guest had no mass": 472}, "other_conductivities_W_per_m_K": {"at 200 K": {"pure": 4770, "with_defects": 719}, "at 400 K": {"pure": 1540, "with_defects": 409}, "at 600 K": {"pure": 964, "with_defects": 368}, "with boundaries that limit free paths to 20 nm, at 300 K": {"pure": 77.9, "with_defects": 59.7}, "with boundaries that limit free paths to 100 nm, at 300 K": {"pure": 314, "with_defects": 149}, "with boundaries that limit free paths to 1000 nm, at 300 K": {"pure": 1220, "with_defects": 263}}, "below_which_half_of_the_heat_is_carried_by_relaxation_times_at_300_K": {"frequency_THz": {"pure": 14}, "free_path_nm": {"pure": 500}}, "mean_scattering_rates_of_phonons_at_300_K_per_ns": {"4 THz": {"by_the_defects": 2.9, "by_their_bonds_alone": 2.8, "in_the_pure_crystal": 4.3}, "6 THz": {"by_the_defects": 25, "by_their_bonds_alone": 23, "in_the_pure_crystal": 8.7}, "8 THz": {"by_the_defects": 180, "in_the_pure_crystal": 13}, "12 THz": {"by_the_defects": 250, "by_their_bonds_alone": 220, "in_the_pure_crystal": 19}, "16 THz": {"by_their_bonds_alone": 140, "in_the_pure_crystal": 21}, "24 THz": {"by_the_defects": 120, "in_the_pure_crystal": 40}}}, "lowest_resonance": {"frequency_THz": 9.5}, "the_guest's_neighbours": [{"to": "1 C", "distance_Å": 1.26, "stretching_constant_eV_per_Å2": 67.1}, {"to": "2 C", "distance_Å": 1.4, "stretching_constant_eV_per_Å2": 26.6}], "principal_stiffnesses_against_moving_that_atom_alone_eV_per_Å2": {"N": [10.1, 63.0, 110]}}, "HSE06": {"mean_conductivity_at_300_K_without_free_carriers_W_per_m_K": {"pure": 2510, "1e17 per cm³": 2490, "1e18 per cm³": 2290, "1e19 per cm³": 1480, "1e20 per cm³": 533, "1e21 per cm³": 160}, "defects_per_cm3_that_lower_it_by": {"a tenth": 1.1e+18, "half": 1.6e+19}, "with_1e20_defects_per_cm3": {"fall_at_300_K_percent": 79, "added_thermal_resistivity_at_300_K_m_K_per_kW": 1.5, "conductivity_at_300_K_with_part_of_the_scattering_W_per_m_K": {"the change of the bonds alone, as if the guest had no mass": 561}, "other_conductivities_W_per_m_K": {"at 200 K": {"pure": 5440, "with_defects": 882}, "at 400 K": {"pure": 1700, "with_defects": 464}, "at 600 K": {"pure": 1060, "with_defects": 413}, "with boundaries that limit free paths to 20 nm, at 300 K": {"pure": 79.3, "with_defects": 61.3}, "with boundaries that limit free paths to 100 nm, at 300 K": {"pure": 323, "with_defects": 155}, "with boundaries that limit free paths to 1000 nm, at 300 K": {"pure": 1300, "with_defects": 282}}, "below_which_half_of_the_heat_is_carried_by_relaxation_times_at_300_K": {"frequency_THz": {"pure": 14}, "free_path_nm": {"pure": 580}}, "mean_scattering_rates_of_phonons_at_300_K_per_ns": {"4 THz": {"in_the_pure_crystal": 3.3}, "6 THz": {"in_the_pure_crystal": 6.9}, "8 THz": {"in_the_pure_crystal": 11}, "12 THz": {"in_the_pure_crystal": 17}, "16 THz": {"in_the_pure_crystal": 19}, "24 THz": {"in_the_pure_crystal": 38}}}, "lowest_resonance": {"frequency_THz": 8.5}, "the_guest's_neighbours": [{"to": "1 C", "distance_Å": 1.25, "stretching_constant_eV_per_Å2": 71.2}, {"to": "2 C", "distance_Å": 1.39, "stretching_constant_eV_per_Å2": 29.3}], "principal_stiffnesses_against_moving_that_atom_alone_eV_per_Å2": {"N": [9.3, 66.4, 112]}}, "PBEsol": {"mean_conductivity_at_300_K_without_free_carriers_W_per_m_K": {"pure": 2220, "1e17 per cm³": 2210, "1e18 per cm³": 2090, "1e19 per cm³": 1470, "1e20 per cm³": 582, "1e21 per cm³": 193}, "defects_per_cm3_that_lower_it_by": {"a tenth": 1.8e+18, "half": 2.3e+19}, "with_1e20_defects_per_cm3": {"fall_at_300_K_percent": 74, "added_thermal_resistivity_at_300_K_m_K_per_kW": 1.3, "conductivity_at_300_K_with_part_of_the_scattering_W_per_m_K": {"the change of the bonds alone, as if the guest had no mass": 645}, "other_conductivities_W_per_m_K": {"at 200 K": {"pure": 4770, "with_defects": 1040}, "at 400 K": {"pure": 1510, "with_defects": 486}, "at 600 K": {"pure": 934, "with_defects": 412}, "with boundaries that limit free paths to 20 nm, at 300 K": {"pure": 79.5, "with_defects": 62.9}, "with boundaries that limit free paths to 100 nm, at 300 K": {"pure": 319, "with_defects": 164}, "with boundaries that limit free paths to 1000 nm, at 300 K": {"pure": 1210, "with_defects": 311}}, "below_which_half_of_the_heat_is_carried_by_relaxation_times_at_300_K": {"frequency_THz": {"pure": 14}, "free_path_nm": {"pure": 490}}, "mean_scattering_rates_of_phonons_at_300_K_per_ns": {"4 THz": {"by_the_defects": 1.2, "by_their_bonds_alone": 1.0, "in_the_pure_crystal": 4.1}, "6 THz": {"by_the_defects": 11, "by_their_bonds_alone": 7.1, "in_the_pure_crystal": 8.2}, "8 THz": {"by_the_defects": 120, "by_their_bonds_alone": 35, "in_the_pure_crystal": 13}, "12 THz": {"by_the_defects": 140, "by_their_bonds_alone": 140, "in_the_pure_crystal": 19}, "16 THz": {"by_their_bonds_alone": 130, "in_the_pure_crystal": 22}, "24 THz": {"by_their_bonds_alone": 93, "in_the_pure_crystal": 42}}}, "lowest_resonance": {"frequency_THz": 9.0}, "the_guest's_neighbours": [{"to": "1 C", "distance_Å": 1.26, "stretching_constant_eV_per_Å2": 66.3}, {"to": "2 C", "distance_Å": 1.39, "stretching_constant_eV_per_Å2": 27.6}], "principal_stiffnesses_against_moving_that_atom_alone_eV_per_Å2": {"N": [10.3, 63.3, 104]}}}, "structure": {"host": {"cell_in_Å": {"r²SCAN": {"a": 3.561}, "HSE06": {"a": 3.543}, "PBEsol": {"a": 3.555}}, "sites_in_r²SCAN": [["C", "8a", 0.125, 0.125, 0.125]], "origin_choice": 2, "starting_structure": "a measured one from the Crystallography Open Database"}, "the_guest's_place_in_r²SCAN_as_fractions_of_the_cell": [0.94, 0.124, 0.123], "nearby_atoms_in_r²SCAN_in_Å_from_the_guest_with_x_along_a_and_y_in_the_plane_of_a_and_b": [["N", 0.0, 0.0, 0.0], ["C", 1.26, 0.0, 0.01], ["C", -0.45, 0.95, 0.92], ["C", -0.46, -0.95, -0.91], ["C", -1.21, 0.01, 1.83], ["C", 1.75, -0.95, 0.92], ["C", -1.21, -0.01, -1.82], ["C", 1.75, 0.96, -0.9], ["C", -1.22, -1.84, 0.0], ["C", -1.22, 1.85, 0.01], ["C", -2.07, -0.9, 0.91], ["C", -2.07, 0.91, -0.9], ["C", 0.65, -1.76, -1.74], ["C", 0.67, 1.76, -1.74], ["C", 0.65, 1.76, 1.75], ["C", 0.67, -1.75, 1.75]]}, "notes": {"on all the methods": ["These values are for this defect alone, spread at random, with no clusters or precipitates. The higher concentrations may be far more than the crystal can dissolve.", "A charged defect comes with free carriers or with other defects that balance its charge, and their own scattering is left out, as is any heat that carriers conduct. For a shallow dopant, the free carriers can scatter more than the dopant does.", "Spin–orbit coupling is left out.", "In r²SCAN, the added resistivity at 1e20 per cm³ changes by 1.3% without the finest mesh of wavevectors, by relaxation times, and by 1.7% if the second neighbours' own force constants come from the strain alone.", "In the small supercell, one k-point leaves a force of up to 0.68 eV/Å in r²SCAN on the structure that was relaxed with several. So the defect feels its periodic images strongly there, and the other methods' differences from r²SCAN are less sure.", "The pure crystal's own force constants and scattering rates were calculated once beforehand, in 65 core-hours, which the runs below leave out.", "VASP prints its BRMIX warning once in a charged cell's first, rough run, since that starts from neutral atoms' density. That one is harmless."], "on PBEsol": ["Force constants that should be equal differ from their mean by up to 1.40 eV/Å², or 3.1% of a host atom's stiffness, so they are rough.", "Left free, it lost some of the symmetry of r²SCAN's structure in the small supercell, but gained only 3 meV by that. The single k-point lacks that symmetry too and is the likely cause, so it was relaxed again with the symmetry held, and that is the structure used."]}, "run_times": ["r²SCAN relaxation in VASP (65 atoms): 288 s on 32 vCPUs (AMD EPYC).", "r²SCAN relaxation in VASP, 2 runs (65 to 217 atoms): 33 to 1,028 s each on 16 vCPUs (AMD EPYC, Intel Xeon).", "r²SCAN force constants in VASP, 3 runs (65 to 217 atoms): 863 to 1,531 s each on 16 vCPUs (AMD EPYC).", "the change in the force constants, and the supercell's stability, 4 runs: 1 to 2 s each on 4 vCPUs (AMD EPYC).", "the change in the force constants, matched between the supercells, 3 runs: 1 to 2 s each on 4 vCPUs (Intel Xeon).", "the T-matrix, and the Boltzmann equation in phono3py, 3 runs: 243 to 264 s each on 16 vCPUs (Intel Xeon).", "the scattering's phase shifts, for any resonances, 3 runs: 77 to 82 s each on 16 vCPUs (Intel Xeon).", "HSE06 relaxation in VASP (65 atoms): 383 s on 16 vCPUs (AMD EPYC).", "HSE06 force constants in VASP (65 atoms): 1,565 s on 16 vCPUs (AMD EPYC).", "PBEsol relaxation in VASP, 2 runs (65 atoms): 78 to 107 s each on 16 vCPUs (AMD EPYC).", "PBEsol force constants in VASP (65 atoms): 196 s on 16 vCPUs (AMD EPYC)."]}